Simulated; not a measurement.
{"formula": "CdZn4Te4S", "space_group": "Imm2", "property": "band gap", "method": {"name": "HSE06, without phonons or spin–orbit coupling, but for the values that name the coupling", "program": "dft", "known_error": "In our tests on 150 semiconductors to which it gave 1 to 4 eV, HSE06 missed the measured gap by 0.3 eV on average, and was up to about 1 eV too narrow in ionic ones."}, "notes": ["The change that spin–orbit coupling makes to the gap is from HSE06 made self-consistent with it.", "In our tests on 16 gaps under 4 eV, HSE06 with the coupling was 0.2 eV narrower than measured on average, and it can be 1 eV narrower in an ionic crystal."], "structure": {"cell": {"a": 4.277, "b": 21.186, "c": 6.039}, "sites": [["Cd", "2a", 0, 0, 0], ["Zn", "4d", 0, 0.2031, 0.0546], ["Zn", "4d", 0, 0.4077, 0.0528], ["Te", "4d", 0, 0.1009, 0.302], ["Te", "4d", 0, 0.3045, 0.3026], ["S", "2b", 0, 0.5, 0.2639]], "relaxed_in": "r²SCAN+rVV10", "starting_structure": "a calculated one, made by putting other elements into a structure from the Materials Project or the Crystallography Open Database and relaxing it with the learned potential PET-OMat"}, "values": {"band_gap_eV": 2.02, "gap_type": "direct", "valence_top_at": "Γ", "conduction_bottom_at": "Γ", "least_direct_gap_eV": 2.02, "band_gap_with_spin_orbit_eV": 1.79, "least_direct_gap_with_spin_orbit_eV": 1.79}, "ground_state": {"method": "r²SCAN+rVV10", "program": "dft", "energy_above_hull_meV_per_atom": 28, "band_gap_eV": 1.54, "band_gap_with_spin_orbit_eV": 1.34, "magnetic_order": "none"}, "run_times": {"this_property": ["HSE06 single point with band energies (10 atoms, 48 k-points, bands at 1 k-point): 93 s on 16 vCPUs (AMD EPYC).", "HSE06 single point (10 atoms, 15 k-points): 24 s on 16 vCPUs (AMD EPYC).", "HSE06+SOC single point (10 atoms, 15 k-points): 88 s on 16 vCPUs (AMD EPYC).", "Together these used 55 vCPU-minutes."]}}